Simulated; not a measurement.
{"material": "amorphous Ge₂₉Sn₂₇In₂₃Zn₂₁ oxide", "nominal_atomic_percent": {"Ge": 10.84, "In": 8.6, "O": 62.62, "Sn": 10.09, "Zn": 7.85}, "how_its_cells_were_made": "The learned potential PET-MAD-S 1.6 cooled 6 melts of about 100 atoms (starting temperature 3300 to 4100 K) at 72 to 91 K/ps, with its pressure corrected to DFT's, to 45% of their starting temperature, and then to 300 K in a few ps. VASP, in r²SCAN+rVV10 without spin, then relaxed each glass's atoms and volume at 0 K. Springs kept the hot anions from pairing. So fast a quench leaves more disorder than a real glass has, and the composition may really crystallise or unmix.", "cell": "Number 4 of 6. One cell's values scatter about the glass's.", "atoms_in_the_cell": {"Ge": 11, "In": 8, "O": 62, "Sn": 10, "Zn": 8}, "structure": {"method": "A learned potential's quench, last relaxed in r²SCAN+rVV10 by our DFT code.", "cubic_cell_side_angstrom": 10.877, "positions_angstrom": {"Ge": [[2.66, 7.43, 4.55], [5.41, 3.79, 2.7], [8.28, 2.67, 3.4], [8.73, 8.18, 1.61], [1.41, 1.27, 10.51], [4.82, 2.0, 5.79], [9.27, 4.64, 7.79], [7.93, 0.27, 1.86], [0.28, 9.27, 5.32], [0.65, 6.11, 6.62], [10.23, 0.21, 7.93]], "In": [[2.27, 6.33, 1.43], [4.06, 7.84, 9.09], [6.49, 9.69, 10.62], [4.97, 0.04, 2.98], [4.3, 4.28, 8.25], [0.33, 7.67, 9.91], [6.74, 6.35, 8.3], [8.0, 0.27, 5.43]], "O": [[4.08, 7.58, 0.67], [3.89, 8.28, 5.46], [10.19, 3.76, 8.98], [1.07, 4.88, 2.46], [5.9, 4.96, 9.61], [5.69, 2.71, 1.35], [3.67, 3.94, 3.06], [8.87, 6.31, 8.28], [1.01, 6.21, 8.38], [5.1, 2.4, 8.75], [3.69, 1.0, 6.78], [1.0, 10.66, 0.57], [1.7, 2.97, 5.54], [6.32, 0.13, 8.83], [5.52, 8.93, 3.25], [4.29, 10.19, 10.52], [6.75, 3.55, 3.8], [2.83, 1.75, 0.66], [8.78, 1.87, 1.8], [2.67, 4.67, 0.2], [0.26, 1.23, 6.83], [1.26, 8.34, 4.09], [0.14, 5.79, 0.08], [7.03, 7.91, 1.1], [6.47, 1.7, 6.29], [4.27, 9.57, 7.89], [9.47, 3.98, 3.33], [2.21, 8.54, 9.63], [4.59, 6.29, 7.81], [7.32, 0.9, 3.52], [8.62, 4.46, 0.57], [9.46, 9.66, 5.81], [6.26, 9.98, 5.69], [7.65, 2.46, 10.04], [6.22, 0.02, 1.4], [5.76, 5.23, 1.65], [9.37, 6.89, 2.57], [10.64, 7.51, 6.11], [10.08, 9.41, 8.54], [2.11, 5.99, 5.57], [1.26, 8.06, 1.14], [1.35, 9.62, 6.64], [8.3, 10.73, 0.12], [1.1, 2.01, 2.93], [8.79, 9.68, 2.54], [3.43, 6.72, 3.15], [10.59, 0.98, 9.55], [2.32, 3.72, 8.39], [4.41, 3.68, 6.14], [8.58, 0.75, 7.53], [6.13, 6.5, 3.99], [10.42, 4.76, 6.43], [9.17, 2.0, 4.85], [4.45, 1.61, 4.15], [2.29, 0.93, 9.01], [0.39, 10.78, 4.26], [9.51, 8.3, 0.04], [7.12, 7.7, 6.69], [6.2, 8.17, 9.24], [7.72, 3.9, 7.54], [0.58, 2.86, 0.17], [3.1, 10.15, 2.39]], "Sn": [[2.14, 3.27, 1.75], [5.45, 7.18, 2.2], [6.74, 3.95, 0.18], [1.07, 4.49, 9.71], [7.1, 1.99, 8.21], [0.28, 1.87, 4.8], [5.94, 8.11, 5.06], [9.99, 5.17, 1.86], [2.75, 9.3, 0.62], [4.27, 0.51, 8.87]], "Zn": [[1.96, 2.11, 7.32], [9.46, 2.6, 10.67], [6.27, 9.46, 7.6], [9.08, 8.12, 7.12], [10.05, 10.18, 10.6], [2.96, 4.22, 4.9], [3.15, 9.93, 6.39], [1.39, 0.09, 2.63]]}}, "density": {"method": "The volume that VASP's r²SCAN+rVV10 gave after the learned potential's quench.", "known_error": "It was 4% from the measured density (root mean square) in 45 oxide glasses and dense films.", "g_per_cm3": 5.7}, "thermal_conductivity": {"method": "Calculated by the harmonic theory of Allen and Feldman, in r²SCAN+rVV10 without spin, by our plane-wave PAW DFT code. That relaxed the cell's atoms again at its volume, to 0.003 eV/Å, and found its force constants by perturbation theory, at 500 eV and Γ. They were interpolated to 4×4×4 wavevectors, with the long-ranged forces of the Born charges. A mode's diffusivity sums its couplings to the others by the heat flux, and we gave that sum's delta function a Gaussian's standard deviation of 1.1 meV, which is four spacings of the lower half of the modes. The modes have Bose–Einstein statistics, and the structure is frozen at every temperature. Anharmonicity, the long free paths of sound waves, any electrons' heat and a film's interfaces are left out.", "known_error": "It usually reads low, and it failed its check on films. For about 55 bulk oxide glasses at room temperature, it gave a median 0.8 of the measured value, and 0.65 to 1.1 for eight in ten. About a quarter of those were measured as diffusivities, which we multiplied by our own heat capacities. For 19 oxide and nitride films the median was 0.8 too, but that range was 0.5 to 1.6, and it predicted the changes between one laboratory's films no better than assuming none. In–Zn and In–Ga–Zn oxides read 0.45 to 0.75, and no oxide of Hf or Zr could be checked. Other temperatures are nearly unchecked, and the cold values can be much lower still, as Si₃N₄'s was at 100 K.", "at_300_k_w_per_m_k": 0.677, "along_x_y_and_z_at_300_k_w_per_m_k": [0.675, 0.727, 0.628], "by_temperature_w_per_m_k": {"100 K": 0.392, "150 K": 0.508, "200 K": 0.585, "250 K": 0.639, "300 K": 0.677, "400 K": 0.724, "500 K": 0.75, "600 K": 0.766}}, "dielectric_response": {"method": "Perturbation theory in r²SCAN+rVV10 by our DFT code, on a shifted 2×2×2 mesh, with the ions' part from the harmonic modes at Γ. One soft mode can dominate that part in a cell.", "known_error": "These weren't themselves checked against measurements. In 356 oxide cells both constants were a median 2% above those of a method in VASP, whose static constant erred by about 25% against measured oxides. That one was 1.6 to 1.8 times too high for five of nine films with much La or Zr, and only 0.4 to 0.6 of the four highest measured constants, those of Nb₂O₅, SrTa₂O₆, LaLuO₃ and a bismuth borate.", "electronic_dielectric_constant": 3.8, "static_dielectric_constant": 11.5, "mean_born_charges_e": {"Ge": 3.47, "In": 3.24, "O": -1.95, "Sn": 3.91, "Zn": 2.18}}, "run_times": ["r²SCAN+rVV10 relaxation, perturbation theory with a field and Allen–Feldman sums in our DFT code (99 atoms): 779 s on 16 vCPUs (AMD EPYC)."]}